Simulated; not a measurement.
{"formula": "Sr3Au4Ga4", "space_group": "Immm", "property": "electric field gradients and quadrupole couplings", "method": {"name": "r²SCAN", "program": "dft", "known_error": "These runs use's own PAW data, which differ from the ground state's."}, "notes": ["The gradients are for atoms at rest. Vzz is the tensor's principal value of largest size. A coupling is the size of eQVzz/h, for the isotope's tabulated quadrupole moment Q (Stone, IAEA, INDC(NDS)-0833, 2021). A site's number counts its element's sites in the structure's order.", "Spin–orbit coupling is left out, which can move the gradients at and beside Au. In our tests it moved some heavy elements' by next to nothing, and Bi's in Bi₂Se₃ by over half."], "caution": "Some of these results are doubtful; see the notes after them.", "values": {"sites": {"Sr1": {"Vzz_1e21_V_per_m2": 3.04, "asymmetry": 0.71, "isotope": "87Sr", "quadrupole_coupling_size_MHz": 22.4, "highest_NQR_line_MHz": 3.58}, "Sr2": {"Vzz_1e21_V_per_m2": 2.88, "asymmetry": 0.72, "isotope": "87Sr", "quadrupole_coupling_size_MHz": 21.2, "highest_NQR_line_MHz": 3.38}, "Au1": {"Vzz_1e21_V_per_m2": 28.8, "asymmetry": 0.65, "Vzz_axis": "along a", "isotope": "197Au", "quadrupole_coupling_size_MHz": 381, "highest_NQR_line_MHz": 203}, "Au2": {"Vzz_1e21_V_per_m2": -4.84, "asymmetry": 0.44, "Vzz_axis": "along c (towards a neighbouring Ga)", "isotope": "197Au", "quadrupole_coupling_size_MHz": 64.1, "highest_NQR_line_MHz": 33.0}, "Ga1": {"Vzz_1e21_V_per_m2": -2.34, "asymmetry": 0.56, "isotope": "69Ga", "quadrupole_coupling_size_MHz": 9.67, "highest_NQR_line_MHz": 5.08}, "Ga2": {"Vzz_1e21_V_per_m2": 9.07, "asymmetry": 0.22, "isotope": "69Ga", "quadrupole_coupling_size_MHz": 37.5, "highest_NQR_line_MHz": 18.9}}}, "structure": {"cell": {"a": 4.378, "b": 4.506, "c": 26.423}, "sites": [["Sr", "2a", 0, 0, 0], ["Sr", "4j", 0.5, 0, 0.3508], ["Au", "4i", 0, 0, 0.4463], ["Au", "4j", 0.5, 0, 0.1961], ["Ga", "4i", 0, 0, 0.2504], ["Ga", "4j", 0.5, 0, 0.0992]], "relaxed_in": "r²SCAN", "starting_structure": "a calculated one from the Alexandria database"}, "ground_state": {"method": "r²SCAN", "program": "dft", "energy_above_hull_meV_per_atom": 8, "magnetic_order": "none"}, "notes_on_the_results": {"notes": ["At Au2, a coarser mesh of k-points changes the gradient by 13%.", "By Löwdin's projections in the DFT code, Au1's d orbitals hold 9.65 electrons, and dxy + dx²−y² − (dxz + dyz)/2 − dz² is −0.05, with z along the axis of Vzz; Au2's d orbitals hold 9.54 electrons, and dxy + dx²−y² − (dxz + dyz)/2 − dz² is 0.00, with z along the axis of Vzz. These counts move charge from anions to cations, so they compare only between sites with like neighbours, and to about 0.03 electron. A positive imbalance makes Vzz more positive, but uneven p orbitals, which aren't counted, often outweigh it.", "The gradient at Au1 and Au2 is less sure than the known error says. Those of linear gold(I) were 11 to 38% too small, and those of square-planar gold(III) up to 1.9 mm/s off, most of all where the measured one is near zero.", "At Sr1, Sr2, Ga1 and Ga2, a coarser mesh of k-points may change the gradient by up to a quarter, or by 0.04 × 10²¹ V/m² where it is small."]}, "run_times": {"this_property": ["r²SCAN single point with electric field gradients (11 atoms, 768 k-points): 1.8 min on 4 vCPUs (Intel Xeon).", "r²SCAN single point with electric field gradients on a coarser k-mesh as a check (11 atoms, 432 k-points): 76 s on 4 vCPUs (Intel Xeon).", "r²SCAN single point (11 atoms, 432 k-points): 24 s on 16 vCPUs (AMD EPYC).", "Together these used 19 vCPU-minutes."]}}